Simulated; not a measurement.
{"material": "amorphous AlPrO₃ on GaN", "family": "amorphous insulators on GaN and silicon carbide", "design": {"channel": "GaN", "host": "Al", "guest": "Pr", "share": 0.5, "nitrogen": 0}, "what": "one periodic stack of amorphous AlPrO₃ and GaN(0001), with two interfaces", "formula": "Al22Ga120Pr22H18N120O75", "method": "Quenched from the melt with the learned potential PET-MAD, and partly relaxed in r²SCAN (our DFT code) with the channel's inner planes held. The barriers use this stack's line-up, HSE06 edges for the channel, and dielectric-dependent PBE0 edges for the vibrating glass. The channel is two mirrored halves, whose backs are capped with hydrogen and face each other across a gap.", "check_against_measurements": {"summary": "Barriers for holes were compared with 18 photoemission values from three groups, mostly of simple oxides on GaN. A change of insulator within one group's values was 0.63 eV off, against 1.03 eV for predicting no change, but among the metal oxides alone it was hardly better than predicting no change. Barriers for electrons failed the same check (1.6 eV off, no better than no change), and oxynitrides, the interface's own dipole and the other properties are unchecked.", "properties": {"barrier for holes": {"bar": "missed, with an error in a change of 0.63 eV, where 0.5 was allowed and predicting no change gives 1.03", "least_change_taken_as_resolved": "0.65 eV"}}, "failed": {"barrier for electrons": "an error in a change of 1.63 eV, against a bar of 0.50 and 1.60 for predicting no change"}}, "known_limit": "Against 12 measured cases on GaN and SiC, ten of this method's conduction edges were within about 0.8 eV, as often high as low. MgO's was about 3 eV too low, and that of an oxide of Al and Ti 1.5 eV too high. So a change in the barrier for electrons between insulators was no better than predicting none. Where our DFT code holds a lanthanide's 4f shell in the core, it uses pslibrary's PAW files with an added f projector. That projector was set by agreement with VASP, so a repeat in VASP isn't wholly independent.", "caveats": ["The learned potential treated Pr as La. DFT has Pr with its 4f shell in the core, so the edges leave out any 4f levels.", "By our own rule, a cell is partly crystallised if its cations' strongest Bragg peak is over half a perfect crystal's. Glassy ones have 0.15 to 0.4 of it, and some lie between.", "The hybrid's gaps of these glasses can miss those of real films by about 2 eV either way. Silica's is 9.9 eV against a measured 8.9 (Afanas'ev and Stesmans, 2000), and MgO's barriers on GaN are 2.3 eV for holes and 0.1 for electrons, against a measured 1.2 and 2.8 (Supardan and colleagues, 2019)."], "against_photoemission": "This very pair wasn't compared. In the check's Al₂O₃ on GaN, the insulator's conduction edge over the channel's valence edge is 0.13 eV above the median of 3 series of measurements (whose values span 0.8 eV), and the barrier for holes is within 0.1 eV of the median of 2 series of measurements (whose values span 0.8 eV). In the check's Al₀.₆₄Ti₀.₃₆O₁.₆₈ on GaN, the insulator's conduction edge over the channel's valence edge is 1.55 eV above one group's measured value, and the barrier for holes is 0.66 eV above one group's measured value. This design may miss by another amount.", "quench_ps": 13.8, "partly_crystallised": false, "strongest_bragg_peak_of_the_cations": 0.197, "barriers_ev": {"electrons": 1.416, "holes": 1.4}, "r2scan_gap_at_one_k_point_ev": 2.183, "largest_force_left_ev_angstrom": 0.085, "structure_from_learned_potential": {"lattice_angstrom": [[9.567, 5.524, 0.0], [-9.567, 5.524, 0.0], [0.0, 0.0, 47.177]], "sites_fractional": [["Ga", 0.0055, 0.4993, 0.5941], ["Ga", 0.1707, 0.8328, 0.5948], ["Ga", 0.006, 0.9971, 0.5944], ["Ga", 0.1696, 0.3317, 0.5951], ["Ga", 0.3424, 0.6675, 0.5908], ["Ga", 0.3386, 0.1675, 0.5953], ["Ga", 0.5039, 0.5033, 0.5961], ["Ga", 0.6736, 0.8361, 0.5932], ["Ga", 0.5053, 0.9996, 0.5944], ["Ga", 0.6776, 0.3301, 0.5948], ["Ga", 0.837, 0.6635, 0.5962], ["Ga", 0.8373, 0.1628, 0.5922], ["N", 0.1716, 0.6669, 0.5814], ["N", 0.3364, 0.9997, 0.5811], ["N", 0.1711, 0.1646, 0.5814], ["N", 0.3373, 0.4963, 0.5804], ["N", 0.509, 0.8374, 0.5796], ["N", 0.5087, 0.3363, 0.5835], ["N", 0.6715, 0.6672, 0.5818], ["N", 0.84, 0.9988, 0.5803], ["N", 0.6711, 0.1639, 0.5802], ["N", 0.8388, 0.4998, 0.581], ["N", 0.0031, 0.8292, 0.5815], ["N", 0.0031, 0.3316, 0.5807], ["Ga", 0.1666, 0.6669, 0.5395], ["Ga", 0.3335, 0.0, 0.5398], ["Ga", 0.1673, 0.1663, 0.5399], ["Ga", 0.3339, 0.4985, 0.5393], ["Ga", 0.5018, 0.8349, 0.5388], ["Ga", 0.5012, 0.3339, 0.5406], ["Ga", 0.6673, 0.6663, 0.54], ["Ga", 0.8342, 0.9997, 0.539], ["Ga", 0.6668, 0.1663, 0.5392], ["Ga", 0.8339, 0.5002, 0.5398], ["Ga", 0.0001, 0.8324, 0.5399], ["Ga", 0.0008, 0.3334, 0.5394], ["N", 0.0, 0.5, 0.5261], ["N", 0.1667, 0.8333, 0.5261], ["N", 0.0, 0.0, 0.5261], ["N", 0.1667, 0.3333, 0.5261], ["N", 0.3333, 0.6667, 0.5261], ["N", 0.3333, 0.1667, 0.5261], ["N", 0.5, 0.5, 0.5261], ["N", 0.6667, 0.8333, 0.5261], ["N", 0.5, 0.0, 0.5261], ["N", 0.6667, 0.3333, 0.5261], ["N", 0.8333, 0.6667, 0.5261], ["N", 0.8333, 0.1667, 0.5261], ["Ga", 0.0, 0.5, 0.4846], ["Ga", 0.1667, 0.8333, 0.4846], ["Ga", 0.0, 0.0, 0.4846], ["Ga", 0.1667, 0.3333, 0.4846], ["Ga", 0.3333, 0.6667, 0.4846], ["Ga", 0.3333, 0.1667, 0.4846], ["Ga", 0.5, 0.5, 0.4846], ["Ga", 0.6667, 0.8333, 0.4846], ["Ga", 0.5, 0.0, 0.4846], ["Ga", 0.6667, 0.3333, 0.4846], ["Ga", 0.8333, 0.6667, 0.4846], ["Ga", 0.8333, 0.1667, 0.4846], ["N", 0.1667, 0.6667, 0.4711], ["N", 0.3333, 1.0, 0.4711], ["N", 0.1667, 0.1667, 0.4711], ["N", 0.3333, 0.5, 0.4711], ["N", 0.5, 0.8333, 0.4711], ["N", 0.5, 0.3333, 0.4711], ["N", 0.6667, 0.6667, 0.4711], ["N", 0.8333, 1.0, 0.4711], ["N", 0.6667, 0.1667, 0.4711], ["N", 0.8333, 0.5, 0.4711], ["N", 0.0, 0.8333, 0.4711], ["N", 1.0, 0.3333, 0.4711], ["Ga", 0.1667, 0.6667, 0.4296], ["Ga", 0.3333, 1.0, 0.4296], ["Ga", 0.1667, 0.1667, 0.4296], ["Ga", 0.3333, 0.5, 0.4296], ["Ga", 0.5, 0.8333, 0.4296], ["Ga", 0.5, 0.3333, 0.4296], ["Ga", 0.6667, 0.6667, 0.4296], ["Ga", 0.8333, 1.0, 0.4296], ["Ga", 0.6667, 0.1667, 0.4296], ["Ga", 0.8333, 0.5, 0.4296], ["Ga", 0.0, 0.8333, 0.4296], ["Ga", 1.0, 0.3333, 0.4296], ["N", 0.0, 0.5, 0.416], ["N", 0.1667, 0.8333, 0.416], ["N", 0.0, 0.0, 0.416], ["N", 0.1667, 0.3333, 0.416], ["N", 0.3333, 0.6667, 0.416], ["N", 0.3333, 0.1667, 0.416], ["N", 0.5, 0.5, 0.416], ["N", 0.6667, 0.8333, 0.416], ["N", 0.5, 0.0, 0.416], ["N", 0.6667, 0.3333, 0.416], ["N", 0.8333, 0.6667, 0.416], ["N", 0.8333, 0.1667, 0.416], ["Ga", 0.0, 0.5, 0.3745], ["Ga", 0.1667, 0.8333, 0.3745], ["Ga", 0.0, 0.0, 0.3745], ["Ga", 0.1667, 0.3333, 0.3745], ["Ga", 0.3333, 0.6667, 0.3745], ["Ga", 0.3333, 0.1667, 0.3745], ["Ga", 0.5, 0.5, 0.3745], ["Ga", 0.6667, 0.8333, 0.3745], ["Ga", 0.5, 0.0, 0.3745], ["Ga", 0.6667, 0.3333, 0.3745], ["Ga", 0.8333, 0.6667, 0.3745], ["Ga", 0.8333, 0.1667, 0.3745], ["N", 0.1667, 0.6667, 0.361], ["N", 0.3333, 1.0, 0.361], ["N", 0.1667, 0.1667, 0.361], ["N", 0.3333, 0.5, 0.361], ["N", 0.5, 0.8333, 0.361], ["N", 0.5, 0.3333, 0.361], ["N", 0.6667, 0.6667, 0.361], ["N", 0.8333, 1.0, 0.361], ["N", 0.6667, 0.1667, 0.361], ["N", 0.8333, 0.5, 0.361], ["N", 0.0, 0.8333, 0.361], ["N", 1.0, 0.3333, 0.361], ["H", 0.3333, 1.0, 0.3393], ["H", 0.1667, 0.1667, 0.3393], ["H", 0.3333, 0.5, 0.3393], ["H", 0.5, 0.8333, 0.3393], ["H", 0.6667, 0.6667, 0.3393], ["H", 0.6667, 0.1667, 0.3393], ["H", 0.8333, 0.5, 0.3393], ["H", 0.0, 0.8333, 0.3393], ["H", 1.0, 0.3333, 0.3393], ["Ga", 0.0033, 0.4994, 0.9974], ["Ga", 0.1624, 0.832, 0.0017], ["Ga", 0.9928, 0.9925, 0.0021], ["Ga", 0.1604, 0.3255, 0.0007], ["Ga", 0.3329, 0.6711, 0.9996], ["Ga", 0.3326, 0.167, 0.003], ["Ga", 0.4913, 0.4989, 0.9962], ["Ga", 0.666, 0.8326, 0.0036], ["Ga", 0.4994, 0.0024, 0.0034], ["Ga", 0.6636, 0.3336, 0.9967], ["Ga", 0.8282, 0.6647, 0.9975], ["Ga", 0.8296, 0.1654, 0.998], ["N", 0.1643, 0.6647, 0.0136], ["N", 0.331, 0.999, 0.0149], ["N", 0.1623, 0.1625, 0.015], ["N", 0.3266, 0.4991, 0.0121], ["N", 0.4969, 0.8328, 0.0149], ["N", 0.5006, 0.3382, 0.0125], ["N", 0.661, 0.6607, 0.0129], ["N", 0.8323, 0.003, 0.0146], ["N", 0.6664, 0.1707, 0.0133], ["N", 0.8336, 0.499, 0.0106], ["N", 0.9936, 0.8262, 0.0142], ["N", 0.9955, 0.3302, 0.0125], ["Ga", 0.1661, 0.6655, 0.0549], ["Ga", 0.3328, 0.9997, 0.056], ["Ga", 0.166, 0.1664, 0.0558], ["Ga", 0.3332, 0.5001, 0.0543], ["Ga", 0.499, 0.8326, 0.0559], ["Ga", 0.5017, 0.3355, 0.0543], ["Ga", 0.666, 0.6645, 0.0545], ["Ga", 0.8338, 0.0016, 0.0555], ["Ga", 0.6679, 0.1686, 0.0548], ["Ga", 0.8337, 0.5, 0.0534], ["Ga", 0.9985, 0.8316, 0.0553], ["Ga", 0.999, 0.333, 0.0544], ["N", 0.0, 0.5, 0.0686], ["N", 0.1667, 0.8333, 0.0686], ["N", 0.0, 0.0, 0.0686], ["N", 0.1667, 0.3333, 0.0686], ["N", 0.3333, 0.6667, 0.0686], ["N", 0.3333, 0.1667, 0.0686], ["N", 0.5, 0.5, 0.0686], ["N", 0.6667, 0.8333, 0.0686], ["N", 0.5, 0.0, 0.0686], ["N", 0.6667, 0.3333, 0.0686], ["N", 0.8333, 0.6667, 0.0686], ["N", 0.8333, 0.1667, 0.0686], ["Ga", 0.0, 0.5, 0.1101], ["Ga", 0.1667, 0.8333, 0.1101], ["Ga", 0.0, 0.0, 0.1101], ["Ga", 0.1667, 0.3333, 0.1101], ["Ga", 0.3333, 0.6667, 0.1101], ["Ga", 0.3333, 0.1667, 0.1101], ["Ga", 0.5, 0.5, 0.1101], ["Ga", 0.6667, 0.8333, 0.1101], ["Ga", 0.5, 0.0, 0.1101], ["Ga", 0.6667, 0.3333, 0.1101], ["Ga", 0.8333, 0.6667, 0.1101], ["Ga", 0.8333, 0.1667, 0.1101], ["N", 0.1667, 0.6667, 0.1237], ["N", 0.3333, 1.0, 0.1237], ["N", 0.1667, 0.1667, 0.1237], ["N", 0.3333, 0.5, 0.1237], ["N", 0.5, 0.8333, 0.1237], ["N", 0.5, 0.3333, 0.1237], ["N", 0.6667, 0.6667, 0.1237], ["N", 0.8333, 1.0, 0.1237], ["N", 0.6667, 0.1667, 0.1237], ["N", 0.8333, 0.5, 0.1237], ["N", 0.0, 0.8333, 0.1237], ["N", 1.0, 0.3333, 0.1237], ["Ga", 0.1667, 0.6667, 0.1652], ["Ga", 0.3333, 1.0, 0.1652], ["Ga", 0.1667, 0.1667, 0.1652], ["Ga", 0.3333, 0.5, 0.1652], ["Ga", 0.5, 0.8333, 0.1652], ["Ga", 0.5, 0.3333, 0.1652], ["Ga", 0.6667, 0.6667, 0.1652], ["Ga", 0.8333, 1.0, 0.1652], ["Ga", 0.6667, 0.1667, 0.1652], ["Ga", 0.8333, 0.5, 0.1652], ["Ga", 0.0, 0.8333, 0.1652], ["Ga", 1.0, 0.3333, 0.1652], ["N", 0.0, 0.5, 0.1787], ["N", 0.1667, 0.8333, 0.1787], ["N", 0.0, 0.0, 0.1787], ["N", 0.1667, 0.3333, 0.1787], ["N", 0.3333, 0.6667, 0.1787], ["N", 0.3333, 0.1667, 0.1787], ["N", 0.5, 0.5, 0.1787], ["N", 0.6667, 0.8333, 0.1787], ["N", 0.5, 0.0, 0.1787], ["N", 0.6667, 0.3333, 0.1787], ["N", 0.8333, 0.6667, 0.1787], ["N", 0.8333, 0.1667, 0.1787], ["Ga", 0.0, 0.5, 0.2202], ["Ga", 0.1667, 0.8333, 0.2202], ["Ga", 0.0, 0.0, 0.2202], ["Ga", 0.1667, 0.3333, 0.2202], ["Ga", 0.3333, 0.6667, 0.2202], ["Ga", 0.3333, 0.1667, 0.2202], ["Ga", 0.5, 0.5, 0.2202], ["Ga", 0.6667, 0.8333, 0.2202], ["Ga", 0.5, 0.0, 0.2202], ["Ga", 0.6667, 0.3333, 0.2202], ["Ga", 0.8333, 0.6667, 0.2202], ["Ga", 0.8333, 0.1667, 0.2202], ["N", 0.1667, 0.6667, 0.2338], ["N", 0.3333, 1.0, 0.2338], ["N", 0.1667, 0.1667, 0.2338], ["N", 0.3333, 0.5, 0.2338], ["N", 0.5, 0.8333, 0.2338], ["N", 0.5, 0.3333, 0.2338], ["N", 0.6667, 0.6667, 0.2338], ["N", 0.8333, 1.0, 0.2338], ["N", 0.6667, 0.1667, 0.2338], ["N", 0.8333, 0.5, 0.2338], ["N", 0.0, 0.8333, 0.2338], ["N", 1.0, 0.3333, 0.2338], ["H", 0.3333, 1.0, 0.2554], ["H", 0.1667, 0.1667, 0.2554], ["H", 0.3333, 0.5, 0.2554], ["H", 0.5, 0.8333, 0.2554], ["H", 0.6667, 0.6667, 0.2554], ["H", 0.6667, 0.1667, 0.2554], ["H", 0.8333, 0.5, 0.2554], ["H", 0.0, 0.8333, 0.2554], ["H", 1.0, 0.3333, 0.2554], ["O", 0.1843, 0.8446, 0.6351], ["O", 0.241, 0.8175, 0.7592], ["O", 0.8587, 0.5789, 0.8949], ["O", 0.8737, 0.0, 0.6844], ["O", 0.1551, 0.7092, 0.7049], ["O", 0.234, 0.7002, 0.8835], ["O", 0.0392, 0.5423, 0.7523], ["O", 0.7948, 0.15, 0.9587], ["O", 0.0543, 0.8851, 0.7972], ["Pr", 0.4632, 0.1888, 0.9279], ["Al", 0.1852, 0.0961, 0.8826], ["O", 0.4725, 0.7154, 0.6801], ["Pr", 0.6177, 0.2631, 0.7474], ["O", 0.5913, 0.8934, 0.918], ["O", 0.3364, 0.7013, 0.9593], ["Al", 0.1537, 0.1372, 0.9521], ["O", 0.4472, 0.5266, 0.7863], ["Al", 0.3236, 0.4851, 0.8182], ["Pr", 0.216, 0.6402, 0.6621], ["O", 0.0129, 0.4808, 0.6334], ["O", 0.2349, 0.4692, 0.6893], ["O", 0.4924, 0.8012, 0.7771], ["Al", 0.4653, 0.3744, 0.865], ["Pr", 0.9911, 0.7493, 0.8404], ["Al", 0.3017, 0.8817, 0.8822], ["O", 0.6533, 0.3255, 0.9571], ["O", 0.8423, 0.2522, 0.7554], ["O", 0.0085, 0.9027, 0.7289], ["O", 0.0584, 0.1487, 0.8717], ["Pr", 0.0082, 0.8165, 0.9287], ["O", 0.179, 0.9361, 0.8705], ["Al", 0.7163, 0.545, 0.8744], ["O", 0.37, 0.9773, 0.6808], ["Pr", 0.6117, 0.0778, 0.6833], ["Pr", 0.0086, 0.3589, 0.7194], ["O", 0.7672, 0.8258, 0.7889], ["O", 0.8646, 0.3025, 0.682], ["O", 0.4063, 0.3969, 0.8327], ["Al", 0.3425, 0.0015, 0.6455], ["O", 0.467, 0.5156, 0.9575], ["O", 0.9048, 0.93, 0.8383], ["O", 0.1998, 0.4495, 0.8521], ["Al", 0.0158, 0.0389, 0.7082], ["O", 0.3465, 0.1581, 0.6348], ["O", 0.1762, 0.4032, 0.7947], ["Pr", 0.9514, 0.7124, 0.7597], ["O", 0.5554, 0.5151, 0.8899], ["O", 0.1797, 0.8348, 0.9629], ["O", 0.0344, 0.363, 0.902], ["Al", 0.2394, 0.625, 0.8518], ["O", 0.5172, 0.5346, 0.6362], ["Al", 0.6036, 0.996, 0.8898], ["O", 0.3929, 0.6689, 0.8307], ["O", 0.7784, 0.6336, 0.6957], ["Pr", 0.6539, 0.4493, 0.6638], ["O", 0.1507, 0.2906, 0.9609], ["Pr", 0.6421, 0.6889, 0.9319], ["Pr", 0.6408, 0.8111, 0.8302], ["Al", 0.9375, 0.9473, 0.8017], ["O", 0.8425, 0.1514, 0.6332], ["O", 0.5699, 0.6778, 0.7324], ["O", 0.4987, 0.9941, 0.9629], ["O", 0.3612, 0.2193, 0.8816], ["Pr", 0.7226, 0.0028, 0.7643], ["O", 0.1623, 0.0769, 0.9186], ["Al", 0.4091, 0.582, 0.706], ["O", 0.0896, 0.2014, 0.7255], ["O", 0.8216, 0.678, 0.9581], ["O", 0.5719, 0.0414, 0.7316], ["O", 0.4848, 0.468, 0.7005], ["Al", 0.5251, 0.6963, 0.6465], ["O", 0.3174, 0.1654, 0.9643], ["Al", 0.8897, 0.9875, 0.8725], ["O", 0.8676, 0.864, 0.8979], ["Pr", 0.6411, 0.4867, 0.8048], ["O", 0.9784, 0.1003, 0.7843], ["O", 0.6519, 0.1686, 0.9], ["O", 0.1734, 0.3272, 0.6332], ["Pr", 0.2696, 0.2869, 0.6681], ["O", 0.5938, 0.2655, 0.6967], ["Al", 0.0459, 0.3105, 0.8673], ["O", 0.38, 0.6842, 0.6285], ["Al", 0.6514, 0.9859, 0.9503], ["O", 0.6285, 0.0089, 0.8094], ["Al", 0.2007, 0.6708, 0.7383], ["O", 0.6268, 0.3791, 0.8556], ["O", 0.3699, 0.1692, 0.7556], ["Al", 0.874, 0.321, 0.6456], ["O", 0.9141, 0.2957, 0.8435], ["Pr", 0.3636, 0.863, 0.8021], ["O", 0.7213, 0.3215, 0.6331], ["O", 0.7396, 0.6488, 0.844], ["Al", 0.6441, 0.577, 0.7215], ["Al", 0.3359, 0.8548, 0.9494], ["O", 0.6702, 0.8529, 0.9655], ["O", 0.9753, 0.9737, 0.633], ["Al", 0.4597, 0.648, 0.7616], ["Pr", 0.8452, 0.367, 0.9265], ["O", 0.3134, 0.598, 0.7376], ["O", 0.1624, 0.6841, 0.8264], ["O", 0.8909, 0.585, 0.802], ["O", 0.6998, 0.5196, 0.751], ["Pr", 0.976, 0.8065, 0.6676], ["O", 0.8371, 0.6475, 0.6352], ["O", 0.3411, 0.937, 0.9171], ["O", 0.1515, 0.0521, 0.6857], ["O", 0.4649, 0.9538, 0.864], ["O", 0.0077, 0.986, 0.9635], ["Pr", 0.9627, 0.409, 0.7967], ["Pr", 0.2187, 0.4879, 0.9345], ["Pr", 0.2762, 0.9865, 0.7227], ["O", 0.03, 0.4875, 0.9582], ["O", 0.4946, 0.0061, 0.6328], ["O", 0.6825, 0.8495, 0.6346], ["Pr", 0.6748, 0.1929, 0.8423], ["Al", 0.8456, 0.0011, 0.6475], ["O", 0.6774, 0.2992, 0.7988], ["Pr", 0.2031, 0.2347, 0.7705], ["O", 0.7355, 0.9982, 0.8674]]}, "structure_after_r2scan": {"lattice_angstrom": [[9.567, 5.524, 0.0], [-9.567, 5.524, 0.0], [0.0, 0.0, 47.177]], "sites_fractional": [["Ga", 0.005, 0.5005, 0.5947], ["Ga", 0.1699, 0.8343, 0.5956], ["Ga", 0.0052, 0.9983, 0.5948], ["Ga", 0.169, 0.3331, 0.5958], ["Ga", 0.3416, 0.6688, 0.5911], ["Ga", 0.338, 0.1695, 0.5956], ["Ga", 0.5034, 0.5049, 0.5964], ["Ga", 0.6729, 0.8371, 0.5937], ["Ga", 0.5047, 0.001, 0.5952], ["Ga", 0.6768, 0.3313, 0.5955], ["Ga", 0.8378, 0.6656, 0.597], ["Ga", 0.8367, 0.1636, 0.5927], ["N", 0.1708, 0.6683, 0.5816], ["N", 0.3361, 0.0011, 0.5815], ["N", 0.1704, 0.166, 0.5816], ["N", 0.337, 0.4977, 0.5805], ["N", 0.5089, 0.8391, 0.5799], ["N", 0.5087, 0.3379, 0.5836], ["N", 0.6719, 0.6686, 0.5822], ["N", 0.8392, 0.9998, 0.5805], ["N", 0.6707, 0.1653, 0.5807], ["N", 0.8384, 0.501, 0.5815], ["N", 0.0031, 0.8308, 0.5817], ["N", 0.0024, 0.3327, 0.5809], ["Ga", 0.1664, 0.6671, 0.5398], ["Ga", 0.3334, 0.0001, 0.5401], ["Ga", 0.1672, 0.1666, 0.5402], ["Ga", 0.3337, 0.4985, 0.5396], ["Ga", 0.5019, 0.8353, 0.5391], ["Ga", 0.5014, 0.3343, 0.5408], ["Ga", 0.6675, 0.6666, 0.5403], ["Ga", 0.8341, 0.9999, 0.5393], ["Ga", 0.6667, 0.1664, 0.5396], ["Ga", 0.8339, 0.5005, 0.5402], ["Ga", 0.0001, 0.8326, 0.5402], ["Ga", 0.0008, 0.3336, 0.5397], ["N", 0.0, 0.5, 0.5261], ["N", 0.1667, 0.8333, 0.5261], ["N", 0.0, 0.0, 0.5261], ["N", 0.1667, 0.3333, 0.5261], ["N", 0.3333, 0.6667, 0.5261], ["N", 0.3333, 0.1667, 0.5261], ["N", 0.5, 0.5, 0.5261], ["N", 0.6667, 0.8333, 0.5261], ["N", 0.5, 0.0, 0.5261], ["N", 0.6667, 0.3333, 0.5261], ["N", 0.8333, 0.6667, 0.5261], ["N", 0.8333, 0.1667, 0.5261], ["Ga", 0.0, 0.5, 0.4846], ["Ga", 0.1667, 0.8333, 0.4846], ["Ga", 0.0, 0.0, 0.4846], ["Ga", 0.1667, 0.3333, 0.4846], ["Ga", 0.3333, 0.6667, 0.4846], ["Ga", 0.3333, 0.1667, 0.4846], ["Ga", 0.5, 0.5, 0.4846], ["Ga", 0.6667, 0.8333, 0.4846], ["Ga", 0.5, 0.0, 0.4846], ["Ga", 0.6667, 0.3333, 0.4846], ["Ga", 0.8333, 0.6667, 0.4846], ["Ga", 0.8333, 0.1667, 0.4846], ["N", 0.1667, 0.6667, 0.4711], ["N", 0.3333, 1.0, 0.4711], ["N", 0.1667, 0.1667, 0.4711], ["N", 0.3333, 0.5, 0.4711], ["N", 0.5, 0.8333, 0.4711], ["N", 0.5, 0.3333, 0.4711], ["N", 0.6667, 0.6667, 0.4711], ["N", 0.8333, 1.0, 0.4711], ["N", 0.6667, 0.1667, 0.4711], ["N", 0.8333, 0.5, 0.4711], ["N", 0.0, 0.8333, 0.4711], ["N", 1.0, 0.3333, 0.4711], ["Ga", 0.1667, 0.6667, 0.4296], ["Ga", 0.3333, 1.0, 0.4296], ["Ga", 0.1667, 0.1667, 0.4296], ["Ga", 0.3333, 0.5, 0.4296], ["Ga", 0.5, 0.8333, 0.4296], ["Ga", 0.5, 0.3333, 0.4296], ["Ga", 0.6667, 0.6667, 0.4296], ["Ga", 0.8333, 1.0, 0.4296], ["Ga", 0.6667, 0.1667, 0.4296], ["Ga", 0.8333, 0.5, 0.4296], ["Ga", 0.0, 0.8333, 0.4296], ["Ga", 1.0, 0.3333, 0.4296], ["N", 0.0, 0.5, 0.416], ["N", 0.1667, 0.8333, 0.416], ["N", 0.0, 0.0, 0.416], ["N", 0.1667, 0.3333, 0.416], ["N", 0.3333, 0.6667, 0.416], ["N", 0.3333, 0.1667, 0.416], ["N", 0.5, 0.5, 0.416], ["N", 0.6667, 0.8333, 0.416], ["N", 0.5, 0.0, 0.416], ["N", 0.6667, 0.3333, 0.416], ["N", 0.8333, 0.6667, 0.416], ["N", 0.8333, 0.1667, 0.416], ["Ga", 0.0, 0.5, 0.3745], ["Ga", 0.1667, 0.8333, 0.3745], ["Ga", 0.0, 0.0, 0.3745], ["Ga", 0.1667, 0.3333, 0.3745], ["Ga", 0.3333, 0.6667, 0.3745], ["Ga", 0.3333, 0.1667, 0.3745], ["Ga", 0.5, 0.5, 0.3745], ["Ga", 0.6667, 0.8333, 0.3745], ["Ga", 0.5, 0.0, 0.3745], ["Ga", 0.6667, 0.3333, 0.3745], ["Ga", 0.8333, 0.6667, 0.3745], ["Ga", 0.8333, 0.1667, 0.3745], ["N", 0.1667, 0.6667, 0.361], ["N", 0.3333, 1.0, 0.361], ["N", 0.1667, 0.1667, 0.361], ["N", 0.3333, 0.5, 0.361], ["N", 0.5, 0.8333, 0.361], ["N", 0.5, 0.3333, 0.361], ["N", 0.6667, 0.6667, 0.361], ["N", 0.8333, 1.0, 0.361], ["N", 0.6667, 0.1667, 0.361], ["N", 0.8333, 0.5, 0.361], ["N", 0.0, 0.8333, 0.361], ["N", 1.0, 0.3333, 0.361], ["H", 0.3333, 1.0, 0.3393], ["H", 0.1667, 0.1667, 0.3393], ["H", 0.3333, 0.5, 0.3393], ["H", 0.5, 0.8333, 0.3393], ["H", 0.6667, 0.6667, 0.3393], ["H", 0.6667, 0.1667, 0.3393], ["H", 0.8333, 0.5, 0.3393], ["H", 0.0, 0.8333, 0.3393], ["H", 1.0, 0.3333, 0.3393], ["Ga", 0.0001, 0.5001, 0.9974], ["Ga", 0.1601, 0.8322, 0.0013], ["Ga", 0.9916, 0.9939, 0.0021], ["Ga", 0.1596, 0.3276, 0.0007], ["Ga", 0.3312, 0.6719, 0.9994], ["Ga", 0.331, 0.1681, 0.0026], ["Ga", 0.49, 0.5009, 0.996], ["Ga", 0.6644, 0.834, 0.0032], ["Ga", 0.4976, 0.0031, 0.0031], ["Ga", 0.6608, 0.3339, 0.9962], ["Ga", 0.8259, 0.6665, 0.9971], ["Ga", 0.8278, 0.1664, 0.9976], ["N", 0.1625, 0.6653, 0.0134], ["N", 0.3291, 0.9996, 0.0146], ["N", 0.1614, 0.1641, 0.0149], ["N", 0.3254, 0.5006, 0.0123], ["N", 0.4953, 0.8339, 0.0148], ["N", 0.499, 0.3391, 0.0124], ["N", 0.6598, 0.6627, 0.0129], ["N", 0.8309, 0.0043, 0.0144], ["N", 0.6646, 0.1714, 0.0132], ["N", 0.8309, 0.5, 0.0105], ["N", 0.9921, 0.8271, 0.0141], ["N", 0.9938, 0.3311, 0.0124], ["Ga", 0.1659, 0.6656, 0.0547], ["Ga", 0.3326, 0.9998, 0.0557], ["Ga", 0.1659, 0.1666, 0.0557], ["Ga", 0.333, 0.5004, 0.0542], ["Ga", 0.4988, 0.8328, 0.0557], ["Ga", 0.5015, 0.3357, 0.0541], ["Ga", 0.6658, 0.6648, 0.0544], ["Ga", 0.8335, 0.0018, 0.0553], ["Ga", 0.6676, 0.1687, 0.0546], ["Ga", 0.8331, 0.5002, 0.0532], ["Ga", 0.9983, 0.8316, 0.0551], ["Ga", 0.9986, 0.3329, 0.0542], ["N", 0.0, 0.5, 0.0686], ["N", 0.1667, 0.8333, 0.0686], ["N", 0.0, 0.0, 0.0686], ["N", 0.1667, 0.3333, 0.0686], ["N", 0.3333, 0.6667, 0.0686], ["N", 0.3333, 0.1667, 0.0686], ["N", 0.5, 0.5, 0.0686], ["N", 0.6667, 0.8333, 0.0686], ["N", 0.5, 0.0, 0.0686], ["N", 0.6667, 0.3333, 0.0686], ["N", 0.8333, 0.6667, 0.0686], ["N", 0.8333, 0.1667, 0.0686], ["Ga", 0.0, 0.5, 0.1101], ["Ga", 0.1667, 0.8333, 0.1101], ["Ga", 0.0, 0.0, 0.1101], ["Ga", 0.1667, 0.3333, 0.1101], ["Ga", 0.3333, 0.6667, 0.1101], ["Ga", 0.3333, 0.1667, 0.1101], ["Ga", 0.5, 0.5, 0.1101], ["Ga", 0.6667, 0.8333, 0.1101], ["Ga", 0.5, 0.0, 0.1101], ["Ga", 0.6667, 0.3333, 0.1101], ["Ga", 0.8333, 0.6667, 0.1101], ["Ga", 0.8333, 0.1667, 0.1101], ["N", 0.1667, 0.6667, 0.1237], ["N", 0.3333, 1.0, 0.1237], ["N", 0.1667, 0.1667, 0.1237], ["N", 0.3333, 0.5, 0.1237], ["N", 0.5, 0.8333, 0.1237], ["N", 0.5, 0.3333, 0.1237], ["N", 0.6667, 0.6667, 0.1237], ["N", 0.8333, 1.0, 0.1237], ["N", 0.6667, 0.1667, 0.1237], ["N", 0.8333, 0.5, 0.1237], ["N", 0.0, 0.8333, 0.1237], ["N", 1.0, 0.3333, 0.1237], ["Ga", 0.1667, 0.6667, 0.1652], ["Ga", 0.3333, 1.0, 0.1652], ["Ga", 0.1667, 0.1667, 0.1652], ["Ga", 0.3333, 0.5, 0.1652], ["Ga", 0.5, 0.8333, 0.1652], ["Ga", 0.5, 0.3333, 0.1652], ["Ga", 0.6667, 0.6667, 0.1652], ["Ga", 0.8333, 1.0, 0.1652], ["Ga", 0.6667, 0.1667, 0.1652], ["Ga", 0.8333, 0.5, 0.1652], ["Ga", 0.0, 0.8333, 0.1652], ["Ga", 1.0, 0.3333, 0.1652], ["N", 0.0, 0.5, 0.1787], ["N", 0.1667, 0.8333, 0.1787], ["N", 0.0, 0.0, 0.1787], ["N", 0.1667, 0.3333, 0.1787], ["N", 0.3333, 0.6667, 0.1787], ["N", 0.3333, 0.1667, 0.1787], ["N", 0.5, 0.5, 0.1787], ["N", 0.6667, 0.8333, 0.1787], ["N", 0.5, 0.0, 0.1787], ["N", 0.6667, 0.3333, 0.1787], ["N", 0.8333, 0.6667, 0.1787], ["N", 0.8333, 0.1667, 0.1787], ["Ga", 0.0, 0.5, 0.2202], ["Ga", 0.1667, 0.8333, 0.2202], ["Ga", 0.0, 0.0, 0.2202], ["Ga", 0.1667, 0.3333, 0.2202], ["Ga", 0.3333, 0.6667, 0.2202], ["Ga", 0.3333, 0.1667, 0.2202], ["Ga", 0.5, 0.5, 0.2202], ["Ga", 0.6667, 0.8333, 0.2202], ["Ga", 0.5, 0.0, 0.2202], ["Ga", 0.6667, 0.3333, 0.2202], ["Ga", 0.8333, 0.6667, 0.2202], ["Ga", 0.8333, 0.1667, 0.2202], ["N", 0.1667, 0.6667, 0.2338], ["N", 0.3333, 1.0, 0.2338], ["N", 0.1667, 0.1667, 0.2338], ["N", 0.3333, 0.5, 0.2338], ["N", 0.5, 0.8333, 0.2338], ["N", 0.5, 0.3333, 0.2338], ["N", 0.6667, 0.6667, 0.2338], ["N", 0.8333, 1.0, 0.2338], ["N", 0.6667, 0.1667, 0.2338], ["N", 0.8333, 0.5, 0.2338], ["N", 0.0, 0.8333, 0.2338], ["N", 1.0, 0.3333, 0.2338], ["H", 0.3333, 1.0, 0.2554], ["H", 0.1667, 0.1667, 0.2554], ["H", 0.3333, 0.5, 0.2554], ["H", 0.5, 0.8333, 0.2554], ["H", 0.6667, 0.6667, 0.2554], ["H", 0.6667, 0.1667, 0.2554], ["H", 0.8333, 0.5, 0.2554], ["H", 0.0, 0.8333, 0.2554], ["H", 1.0, 0.3333, 0.2554], ["O", 0.1821, 0.8467, 0.6361], ["O", 0.2346, 0.8212, 0.7596], ["O", 0.8519, 0.5789, 0.8958], ["O", 0.8714, 0.9949, 0.6847], ["O", 0.1524, 0.7145, 0.7044], ["O", 0.2399, 0.7008, 0.8861], ["O", 0.034, 0.5487, 0.7518], ["O", 0.7906, 0.1522, 0.9584], ["O", 0.0463, 0.8878, 0.7968], ["Pr", 0.4567, 0.1871, 0.9272], ["Al", 0.1769, 0.097, 0.8826], ["O", 0.4652, 0.7177, 0.6802], ["Pr", 0.6117, 0.2693, 0.7477], ["O", 0.585, 0.894, 0.9175], ["O", 0.33, 0.7017, 0.9593], ["Al", 0.1515, 0.1413, 0.9519], ["O", 0.4426, 0.5265, 0.7868], ["Al", 0.3172, 0.4874, 0.8186], ["Pr", 0.2127, 0.6401, 0.6624], ["O", 0.0113, 0.4831, 0.6342], ["O", 0.2301, 0.4717, 0.6904], ["O", 0.4916, 0.8008, 0.7784], ["Al", 0.4595, 0.3763, 0.8655], ["Pr", 0.9826, 0.756, 0.8393], ["Al", 0.2933, 0.8802, 0.8823], ["O", 0.6477, 0.3251, 0.9567], ["O", 0.8349, 0.2584, 0.7555], ["O", 0.0139, 0.9092, 0.7284], ["O", 0.0493, 0.1494, 0.8716], ["Pr", 0.0039, 0.8242, 0.9286], ["O", 0.1664, 0.9323, 0.8719], ["Al", 0.7109, 0.5476, 0.8747], ["O", 0.3676, 0.9903, 0.6816], ["Pr", 0.6084, 0.0928, 0.6836], ["Pr", 0.0042, 0.3662, 0.7196], ["O", 0.7619, 0.8287, 0.7877], ["O", 0.8596, 0.3003, 0.6823], ["O", 0.4008, 0.3999, 0.8332], ["Al", 0.3398, 0.006, 0.6461], ["O", 0.4666, 0.5204, 0.9578], ["O", 0.8975, 0.9321, 0.8376], ["O", 0.1938, 0.4521, 0.8522], ["Al", 0.0155, 0.0459, 0.7087], ["O", 0.3441, 0.1625, 0.6351], ["O", 0.1706, 0.4108, 0.7949], ["Pr", 0.9466, 0.7133, 0.7598], ["O", 0.5502, 0.5159, 0.8908], ["O", 0.1743, 0.8352, 0.9624], ["O", 0.0254, 0.3657, 0.9012], ["Al", 0.2378, 0.6292, 0.8533], ["O", 0.5155, 0.5365, 0.6367], ["Al", 0.5948, 0.9954, 0.8892], ["O", 0.3882, 0.6709, 0.8312], ["O", 0.7805, 0.6415, 0.6967], ["Pr", 0.6595, 0.4642, 0.6636], ["O", 0.1505, 0.2955, 0.961], ["Pr", 0.6377, 0.6921, 0.9314], ["Pr", 0.635, 0.8141, 0.8284], ["Al", 0.9302, 0.9511, 0.8008], ["O", 0.8395, 0.152, 0.6337], ["O", 0.5636, 0.678, 0.7326], ["O", 0.4936, 0.9943, 0.9626], ["O", 0.3537, 0.2214, 0.8822], ["Pr", 0.7141, 0.009, 0.7649], ["O", 0.1558, 0.0786, 0.9186], ["Al", 0.4053, 0.5867, 0.7064], ["O", 0.079, 0.2058, 0.7265], ["O", 0.817, 0.6835, 0.9579], ["O", 0.5664, 0.0475, 0.7318], ["O", 0.4838, 0.475, 0.6994], ["Al", 0.5211, 0.6991, 0.647], ["O", 0.3143, 0.1666, 0.964], ["Al", 0.8798, 0.9873, 0.8719], ["O", 0.8585, 0.8648, 0.8976], ["Pr", 0.6352, 0.4887, 0.8055], ["O", 0.9673, 0.104, 0.784], ["O", 0.647, 0.1696, 0.8996], ["O", 0.17, 0.3313, 0.6337], ["Pr", 0.2757, 0.2953, 0.6685], ["O", 0.5976, 0.2844, 0.6973], ["Al", 0.0381, 0.3125, 0.8667], ["O", 0.3779, 0.6872, 0.6287], ["Al", 0.6474, 0.9882, 0.9495], ["O", 0.6203, 0.0145, 0.8092], ["Al", 0.1971, 0.6772, 0.7381], ["O", 0.6207, 0.3809, 0.856], ["O", 0.3658, 0.1798, 0.7554], ["Al", 0.8719, 0.3222, 0.646], ["O", 0.9065, 0.2987, 0.843], ["Pr", 0.3592, 0.8637, 0.8029], ["O", 0.7193, 0.3254, 0.634], ["O", 0.7307, 0.651, 0.8442], ["Al", 0.6411, 0.5805, 0.7215], ["Al", 0.3308, 0.8553, 0.9489], ["O", 0.6659, 0.8561, 0.9652], ["O", 0.9719, 0.9739, 0.6333], ["Al", 0.4555, 0.6489, 0.7621], ["Pr", 0.837, 0.3697, 0.9255], ["O", 0.3099, 0.6046, 0.7381], ["O", 0.1662, 0.7033, 0.8301], ["O", 0.8873, 0.5867, 0.8025], ["O", 0.6961, 0.5245, 0.7515], ["Pr", 0.9796, 0.8168, 0.669], ["O", 0.8411, 0.6537, 0.6359], ["O", 0.3364, 0.9402, 0.917], ["O", 0.1542, 0.0668, 0.6865], ["O", 0.4562, 0.959, 0.8635], ["O", 0.0063, 0.99, 0.9637], ["Pr", 0.9483, 0.4069, 0.7957], ["Pr", 0.2054, 0.4899, 0.9344], ["Pr", 0.2721, 0.9922, 0.7238], ["O", 0.0199, 0.4878, 0.9582], ["O", 0.4923, 0.0101, 0.6336], ["O", 0.6796, 0.8507, 0.6351], ["Pr", 0.6685, 0.1943, 0.8425], ["Al", 0.8429, 0.0014, 0.648], ["O", 0.6703, 0.3014, 0.799], ["Pr", 0.1944, 0.2416, 0.7702], ["O", 0.7243, 0.9963, 0.8664]]}, "definitions": "The barrier for holes is the channel's valence edge less the insulator's, and that for electrons is the insulator's conduction edge less the channel's. By our own rule, the glass's valence edge passes over one filled level for every 20 anions, which in oxides usually puts it 0.2 to 0.7 eV under the highest, and with nitrogen can put it further. Its conduction edge passes over up to as many empty levels that are spread over fewer than ten atoms.", "run_times": ["r²SCAN and HSE06 on the channel's crystal in our DFT code (4 atoms): 11 s on 16 vCPUs (Intel Xeon).", "melt, quench and vibrations of the glass with PET-MAD, 6 runs (105 atoms): 2,364 to 2,852 s each on 4 vCPUs (AMD EPYC).", "r²SCAN relaxation of the glass in our DFT code, 6 runs (105 atoms): 169 to 544 s each on 16 vCPUs (AMD EPYC, Intel Xeon).", "levels of the glass in our DFT code, once with HSE06 and twice with dielectric-dependent PBE0, 6 runs (105 atoms): 219 to 388 s each on 16 vCPUs (AMD EPYC, Intel Xeon).", "melt and quench of the insulator on the channel with PET-MAD, 10 runs (287 atoms): 697 to 2,554 s each on 16 vCPUs (AMD EPYC, Intel Xeon).", "r²SCAN relaxation of the stack in our DFT code, 10 runs (377 atoms): 409 to 869 s each on 16 vCPUs (AMD EPYC)."]}